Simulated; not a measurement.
{"formula": "CeZr7O16", "space_group": "P1", "property": "electric field gradients and quadrupole couplings", "method": {"name": "r²SCAN", "program": "dft", "known_error": "In our tests on 74 crystals, 83 quadrupole couplings of various elements lay typically 10% from the measured ones, and within 25% four times in five, though small ones can be far off."}, "notes": ["The gradients are for atoms at rest. Vzz is the tensor's principal value of largest size. A coupling is the size of eQVzz/h, for the isotope's tabulated quadrupole moment Q (Stone, IAEA, INDC(NDS)-0833, 2021). A site's number counts its element's sites in the structure's order.", "Spin–orbit coupling is left out, which can move the gradients at and beside Ce. In our tests it moved some heavy elements' by next to nothing, and Bi's in Bi₂Se₃ by over half.", "The remaining notes are on the crystal's structure and ground state.", "The gap in r²SCAN is typically 20 to 30% too narrow, by our tests."], "caution": "Some of these results are doubtful; see the notes after them.", "values": {"sites": {"Ce": {"Vzz_1e21_V_per_m2": 11.6, "asymmetry": 0.47}, "Zr1": {"Vzz_1e21_V_per_m2": 5.23, "asymmetry": 0.28, "isotope": "91Zr", "quadrupole_coupling_size_MHz": 22.2, "highest_NQR_line_MHz": 6.57}, "Zr2": {"Vzz_1e21_V_per_m2": 5.4, "asymmetry": 0.15, "isotope": "91Zr", "quadrupole_coupling_size_MHz": 23.0, "highest_NQR_line_MHz": 6.86}, "Zr3": {"Vzz_1e21_V_per_m2": 6.71, "asymmetry": 0.49, "isotope": "91Zr", "quadrupole_coupling_size_MHz": 28.6, "highest_NQR_line_MHz": 8.21}, "Zr4": {"Vzz_1e21_V_per_m2": 4.51, "asymmetry": 0.5, "isotope": "91Zr", "quadrupole_coupling_size_MHz": 19.2, "highest_NQR_line_MHz": 5.51}, "Zr5": {"Vzz_1e21_V_per_m2": 5.72, "asymmetry": 0.48, "isotope": "91Zr", "quadrupole_coupling_size_MHz": 24.4, "highest_NQR_line_MHz": 7.01}, "Zr6": {"Vzz_1e21_V_per_m2": -3.24, "asymmetry": 0.87, "isotope": "91Zr", "quadrupole_coupling_size_MHz": 13.8, "highest_NQR_line_MHz": 3.73}, "Zr7": {"Vzz_1e21_V_per_m2": 5.54, "asymmetry": 0.25, "isotope": "91Zr", "quadrupole_coupling_size_MHz": 23.6, "highest_NQR_line_MHz": 6.99}, "O1": {"Vzz_1e21_V_per_m2": 1.09, "asymmetry": 0.42, "Vzz_axis": "towards a neighbouring Zr", "isotope": "17O", "quadrupole_coupling_size_MHz": 0.677, "highest_NQR_line_MHz": 0.197}, "O2": {"Vzz_1e21_V_per_m2": 1.32, "asymmetry": 0.64, "Vzz_axis": "at 30° to its shortest bond (to Zr)", "isotope": "17O", "quadrupole_coupling_size_MHz": 0.818, "highest_NQR_line_MHz": 0.23}, "O3": {"Vzz_1e21_V_per_m2": 1.28, "asymmetry": 0.84, "Vzz_axis": "at 66° to its shortest bond (to Zr)", "isotope": "17O", "quadrupole_coupling_size_MHz": 0.79, "highest_NQR_line_MHz": 0.214}, "O4": {"Vzz_1e21_V_per_m2": -1.31, "asymmetry": 0.5, "Vzz_axis": "at 74° to its shortest bond (to Zr)", "isotope": "17O", "quadrupole_coupling_size_MHz": 0.813, "highest_NQR_line_MHz": 0.233}, "O5": {"Vzz_1e21_V_per_m2": 0.85, "asymmetry": 0.99, "isotope": "17O", "quadrupole_coupling_size_MHz": 0.528, "highest_NQR_line_MHz": 0.14}, "O6": {"Vzz_1e21_V_per_m2": 0.91, "asymmetry": 0.15, "Vzz_axis": "at 86° to its shortest bond (to Zr)", "isotope": "17O", "quadrupole_coupling_size_MHz": 0.563, "highest_NQR_line_MHz": 0.168}, "O7": {"Vzz_1e21_V_per_m2": 1.01, "asymmetry": 0.74, "Vzz_axis": "towards a neighbouring Zr", "isotope": "17O", "quadrupole_coupling_size_MHz": 0.628, "highest_NQR_line_MHz": 0.173}, "O8": {"Vzz_1e21_V_per_m2": 1.33, "asymmetry": 0.59, "Vzz_axis": "along b", "isotope": "17O", "quadrupole_coupling_size_MHz": 0.824, "highest_NQR_line_MHz": 0.233}, "O9": {"Vzz_1e21_V_per_m2": 1.22, "asymmetry": 0.65, "Vzz_axis": "towards a neighbouring Zr", "isotope": "17O", "quadrupole_coupling_size_MHz": 0.755, "highest_NQR_line_MHz": 0.212}, "O10": {"Vzz_1e21_V_per_m2": 0.89, "asymmetry": 0.54, "Vzz_axis": "towards a neighbouring Zr", "isotope": "17O", "quadrupole_coupling_size_MHz": 0.554, "highest_NQR_line_MHz": 0.158}, "O11": {"Vzz_1e21_V_per_m2": -1.69, "asymmetry": 0.72, "Vzz_axis": "towards a neighbouring Ce", "isotope": "17O", "quadrupole_coupling_size_MHz": 1.05, "highest_NQR_line_MHz": 0.291}, "O12": {"Vzz_1e21_V_per_m2": 1.29, "asymmetry": 0.8, "Vzz_axis": "at 82° to its shortest bond (to Zr)", "isotope": "17O", "quadrupole_coupling_size_MHz": 0.798, "highest_NQR_line_MHz": 0.218}, "O13": {"Vzz_1e21_V_per_m2": -1.4, "asymmetry": 0.63, "Vzz_axis": "at 71° to its shortest bond (to Zr)", "isotope": "17O", "quadrupole_coupling_size_MHz": 0.867, "highest_NQR_line_MHz": 0.244}, "O14": {"Vzz_1e21_V_per_m2": 1.07, "asymmetry": 0.88, "Vzz_axis": "at 59° to its shortest bond (to Zr)", "isotope": "17O", "quadrupole_coupling_size_MHz": 0.664, "highest_NQR_line_MHz": 0.179}, "O15": {"Vzz_1e21_V_per_m2": -0.83, "asymmetry": 0.1, "Vzz_axis": "at 87° to its shortest bond (to Zr)", "isotope": "17O", "quadrupole_coupling_size_MHz": 0.514, "highest_NQR_line_MHz": 0.154}, "O16": {"Vzz_1e21_V_per_m2": 1.09, "asymmetry": 0.47, "Vzz_axis": "towards a neighbouring Zr", "isotope": "17O", "quadrupole_coupling_size_MHz": 0.678, "highest_NQR_line_MHz": 0.195}}}, "structure": {"cell": {"a": 6.885, "b": 7.389, "c": 7.419, "alpha": 90.37, "beta": 116.57, "gamma": 116.52}, "sites": [["Ce", "1a", -0.0019, -0.002, -0.0008], ["Zr", "1a", 0.4169, 0.8922, 0.9698], ["Zr", "1a", 0.4197, 0.4042, 0.4788], ["Zr", "1a", 0.4917, 0.9634, 0.5348], ["Zr", "1a", 0.4988, 0.4643, 0.0404], ["Zr", "1a", 0.9126, 0.9413, 0.4329], ["Zr", "1a", 0.9139, 0.4332, 0.9297], ["Zr", "1a", 0.9942, 0.5048, 0.4961], ["O", "1a", 0.057, 0.2587, 0.4615], ["O", "1a", 0.0682, 0.7476, 0.9614], ["O", "1a", 0.176, 0.8383, 0.6166], ["O", "1a", 0.1923, 0.355, 0.1235], ["O", "1a", 0.2309, 0.5548, 0.8435], ["O", "1a", 0.2342, 0.0664, 0.3636], ["O", "1a", 0.3558, 0.6489, 0.5072], ["O", "1a", 0.3621, 0.1479, 0.9956], ["O", "1a", 0.553, 0.9389, 0.2877], ["O", "1a", 0.5675, 0.4458, 0.7942], ["O", "1a", 0.6716, 0.0864, 0.8689], ["O", "1a", 0.6822, 0.5834, 0.3768], ["O", "1a", 0.7167, 0.812, 0.1022], ["O", "1a", 0.7303, 0.3191, 0.5961], ["O", "1a", 0.8451, 0.9727, 0.6664], ["O", "1a", 0.8582, 0.4761, 0.1791]], "relaxed_in": "r²SCAN", "starting_structure": "a calculated one from the Alexandria database"}, "ground_state": {"method": "r²SCAN", "program": "dft", "energy_above_hull_meV_per_atom": 31, "magnetic_order": "none"}, "notes_on_the_results": {"notes": ["By Löwdin's projections, O11's p orbital along the axis of Vzz holds 1.67 electrons, and the two across it 1.66 each on average; O13's p orbital along the axis of Vzz holds 1.65 electrons, and the two across it 1.66 each on average; O8's p orbital along the axis of Vzz holds 1.61 electrons, and the two across it 1.65 each on average. These counts move charge from anions to cations, so they compare only between sites with like neighbours, and to about 0.03 electron. In our tests an imbalance of under 0.2 electron followed the gradient poorly.", "Where the asymmetry is near 1, Vzz's sign and axis say little."]}, "run_times": {"this_property": ["r²SCAN single point with electric field gradients (24 atoms, 150 k-points): 48 s on 16 vCPUs (Intel Xeon).", "r²SCAN single point (24 atoms, 150 k-points): 55 s on 16 vCPUs (Intel Xeon).", "Together these used 27 vCPU-minutes."]}}